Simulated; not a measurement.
{"formula": "Ca5Ge3", "space_group": "I4/mcm", "property": "phonon spectrum", "method": {"name": "harmonic phonons by finite displacements in r²SCAN", "program": "The DFT code for the forces and phonopy 4.13 for the interpolation, with our own scripts for the force constants and sums", "known_error": "In our tests on crystals that r²SCAN makes metals without moments, the entropy at 298 K was typically 2% from the measured one and at worst 13% too low (13 crystals), the highest optical frequency at Γ, without any longitudinal shift, typically 4% and at worst 14% (14), and the zone's boundary wasn't tested."}, "notes": ["The force constants are from frozen waves at 4 distinct wavevectors, on a superlattice that is at least 15 Å across. The softest waves were calculated again with more k-points.", "The electrons are smeared by 0.15 eV, which weakens any anomaly that comes from the Fermi surface.", "The sums over the modes are given whether or not the crystal survives to each temperature, and leave out anharmonicity, thermal expansion and the electrons' part.", "The k-points can move a metal's low modes far: in our tests a denser mesh raised one by half in one metal, and made a large imaginary one real in another.", "An instability that the Fermi surface causes between the calculated wavevectors could be missed, as could a weak one to a uniform strain.", "The Debye temperature is that of a Debye spectrum with the same mean frequency, and can lie far from the usual one, which rests on the sound waves.", "The dispersion's lines are in the reciprocal axes of the conventional cell, and run from Γ up to the wave that doubles the primitive cell. A point with * is interpolated, which is least sure for the lowest branches, and can make a real mode imaginary.", "Wavevectors q are in the reciprocal axes of the conventional cell."], "caution": "Some of these results are doubtful; see the notes after them.", "values": {"has_imaginary_modes": false, "highest_frequency_cm-1": 243, "optical_frequencies_at_gamma_cm-1": [59, 83, 90, 93, 93, 97, 97, 98, 116, 116, 121, 121, 122, 130, 132, 133, 134, 134, 136, 136, 145, 145, 146, 148, 152, 155, 155, 156, 157, 157, 159, 159, 180, 182, 184, 184, 189, 207, 208, 218, 218, 228, 228, 231, 235], "frequencies_at_zone_boundary_cm-1": {"q = (0, 0, 1)": [36, 50, 50, 72, 81, 81, 94, 97, 106, 108, 108, 112, 112, 126, 128, 129, 129, 129, 130, 130, 132, 137, 137, 140, 141, 145, 145, 145, 153, 153, 162, 163, 166, 166, 171, 171, 178, 180, 181, 185, 196, 212, 222, 222, 228, 228, 230, 234], "q = (1/2, 0, 1/2)": [52, 52, 74, 74, 78, 78, 98, 98, 101, 101, 109, 109, 115, 115, 118, 118, 123, 123, 129, 129, 137, 137, 139, 139, 144, 144, 148, 148, 158, 158, 163, 163, 168, 168, 176, 176, 183, 183, 188, 188, 197, 197, 220, 220, 224, 224, 238, 238], "q = (1/2, 1/2, 0)": [59, 63, 76, 76, 83, 83, 86, 88, 89, 98, 100, 108, 109, 114, 121, 121, 125, 127, 132, 134, 138, 139, 141, 142, 146, 147, 150, 150, 153, 158, 162, 168, 168, 170, 171, 176, 176, 179, 184, 196, 198, 208, 212, 219, 220, 220, 240, 243]}, "dispersion_cm-1": {"(ζ, 0, 0)": {"ζ = 0": [0, 0, 0, 59, 83, 90, 93, 93, 97, 97, 98, 116, 116, 121, 121, 122, 130, 132, 133, 135, 135, 136, 136, 145, 145, 146, 148, 152, 155, 155, 156, 157, 157, 159, 159, 180, 182, 184, 184, 189, 207, 208, 218, 218, 228, 228, 231, 235], "ζ = 1/2*": [48, 56, 71, 74, 81, 88, 89, 92, 95, 108, 111, 113, 113, 114, 115, 119, 123, 123, 128, 130, 134, 136, 140, 142, 143, 145, 151, 152, 155, 158, 163, 165, 166, 167, 169, 176, 181, 186, 188, 190, 191, 204, 218, 219, 222, 225, 238, 239], "ζ = 1": [36, 50, 50, 72, 81, 81, 94, 97, 106, 108, 108, 112, 112, 126, 128, 129, 129, 129, 130, 130, 132, 137, 137, 140, 141, 145, 145, 145, 153, 153, 162, 163, 166, 166, 171, 171, 178, 180, 181, 185, 196, 212, 222, 222, 228, 228, 230, 234]}, "(ζ, ζ, 0)": {"ζ = 0": [0, 0, 0, 59, 83, 90, 93, 93, 97, 97, 98, 116, 116, 121, 121, 122, 130, 132, 133, 135, 135, 136, 136, 145, 145, 146, 148, 152, 155, 155, 156, 157, 157, 159, 159, 180, 182, 184, 184, 189, 207, 208, 218, 218, 228, 228, 231, 235], "ζ = 1/4*": [46, 48, 58, 74, 77, 81, 86, 93, 96, 105, 109, 110, 114, 114, 118, 120, 124, 126, 127, 134, 136, 136, 139, 142, 145, 148, 149, 152, 153, 154, 160, 163, 168, 168, 171, 173, 179, 186, 188, 192, 200, 203, 214, 218, 224, 225, 237, 240], "ζ = 1/2": [59, 63, 76, 76, 83, 83, 86, 88, 89, 98, 100, 108, 109, 114, 121, 121, 125, 127, 132, 134, 138, 139, 141, 142, 146, 147, 150, 150, 153, 158, 162, 168, 168, 170, 171, 176, 176, 179, 184, 196, 198, 208, 212, 219, 220, 220, 240, 243]}, "(0, 0, ζ)": {"ζ = 0": [0, 0, 0, 59, 83, 90, 93, 93, 97, 97, 98, 116, 116, 121, 121, 122, 130, 132, 133, 135, 135, 136, 136, 145, 145, 146, 148, 152, 155, 155, 156, 157, 157, 159, 159, 180, 182, 184, 184, 189, 207, 208, 218, 218, 228, 228, 231, 235], "ζ = 1/2*": [31, 31, 46, 47, 90, 90, 91, 95, 100, 100, 102, 116, 116, 123, 123, 123, 129, 132, 132, 133, 133, 136, 136, 143, 144, 144, 145, 145, 158, 158, 160, 161, 161, 161, 163, 177, 177, 178, 181, 193, 200, 209, 221, 221, 227, 227, 230, 234], "ζ = 1": [36, 50, 50, 72, 81, 81, 94, 97, 106, 108, 108, 112, 112, 126, 128, 129, 129, 129, 130, 130, 132, 137, 137, 140, 141, 145, 145, 145, 153, 153, 162, 163, 166, 166, 171, 171, 178, 180, 181, 185, 196, 212, 222, 222, 228, 228, 230, 234]}}, "density_of_states": {"bin_width_cm-1": 20, "percent_of_modes": [0, 1, 4, 4, 10, 13, 16, 16, 13, 9, 6, 9, 1]}, "mean_frequency_cm-1": 145, "mean_frequency_by_element_cm-1": {"Ca": 156, "Ge": 126}, "debye_temperature_of_the_mean_frequency_K": 277, "widest_gap_cm-1": 0, "zero_point_energy_meV_per_atom": 26.9, "vibrational_free_energy_meV_per_atom": {"50 K": 26, "100 K": 22, "200 K": 1, "298 K": -31, "600 K": -174, "1000 K": -422}, "vibrational_entropy_J_per_K_mol_atoms": {"50 K": 3.6, "100 K": 12.6, "200 K": 26.8, "298 K": 36.1, "600 K": 53.1, "1000 K": 65.8}, "isochoric_heat_capacity_J_per_K_mol_atoms": {"50 K": 8.2, "100 K": 17.5, "200 K": 22.6, "298 K": 23.9, "600 K": 24.7, "1000 K": 24.8}, "isochoric_specific_heat_at_298_K_J_per_g_K": 0.456, "mean_on_site_force_constant_N_per_m": {"Ca": 62, "Ge": 77}, "rms_displacement_along_one_axis_at_298_K_Å": {"Ca": 0.113, "Ge": 0.1}, "rms_displacement_along_one_axis_at_0_K_Å": {"Ca": 0.056, "Ge": 0.046}, "rms_displacement_by_axis_at_298_K_Å": {"Ca": {"c": 0.124, "perpendicular to c": 0.106}, "Ge": {"c": 0.111, "perpendicular to c": 0.095}}}, "structure": {"cell": {"a": 7.694, "c": 14.803}, "sites": [["Ca", "4c", 0, 0, 0], ["Ca", "16l", 0.1794, 0.6794, 0.139], ["Ge", "4a", 0, 0, 0.25], ["Ge", "8h", 0.3825, 0.8825, 0]], "relaxed_in": "r²SCAN", "starting_structure": "a measured one from the Crystallography Open Database"}, "ground_state": {"method": "r²SCAN", "program": "dft", "energy_above_hull_meV_per_atom": 1, "magnetic_order": "none"}, "notes_on_the_results": {"notes": ["The zone's boundary is listed only where a wave doubles the cell. The softest mode there has 84% of its kinetic energy on Ca and 16% on Ge. Ca moves furthest.", "The spectrum has no gap wider than 6 cm⁻¹.", "It's calculated as a metal, without LO–TO splitting, so if the real crystal has a gap, the top of each band of modes may be too low.", "The remaining notes are on the crystal's structure and ground state.", "The ground state's bands, in r²SCAN, touch or overlap only slightly, and that functional can close a real gap."]}, "run_times": {"this_property": ["r²SCAN single point, 41 runs: from 16 s (16 atoms, 256 k-points) to 6.0 min (32 atoms, 300 k-points) on 16 vCPUs (AMD EPYC), summing to 93 min.", "phonopy, phonon spectrum and thermal properties from given force constants (16 atoms): 1 s on 4 vCPUs (AMD EPYC).", "phonopy, phonon density of states from given force constants (16 atoms): 1 s on 4 vCPUs (AMD EPYC).", "phonopy, phonon dispersion from given force constants (16 atoms): 1 s on 4 vCPUs (AMD EPYC).", "Together these used 25 vCPU-hours."]}}